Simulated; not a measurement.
{"property": "capture of carriers at a defect's level", "host": "diamond", "formula": "C", "space_group": "Fd-3m", "defect": "O on a site of C next to S on a site of C", "symbol": "O_C–S_C", "level": "(+2/+1)", "series": ["Capture at the levels of O_C–S_C in diamond", "Capture at the (+2/+1) level of O_C in diamond, alone and with a neighbouring defect", "Capture at the (+2/+1) level of S_C in diamond, alone and with a neighbouring defect"], "method": "Every value is calculated by DFT, and not measured, in our plane-wave PAW DFT code. Each is under its method's name: the screened hybrid HSE06; DD-r²SCAN, which is r²SCAN with a share of 1/ε∞ = 0.173 of unscreened exact exchange; the middle-range hybrid HISS; or plain r²SCAN, whose gap is too narrow. The cell has 216 sites, on r²SCAN's lattice, with a shifted 2×2×2 k-mesh and smooth cutoffs centred on 510 eV (HSE06 and HISS) and 540 eV (DD-r²SCAN and r²SCAN). Each charge's start came from a search of many sites, shapes and spins in r²SCAN and HSE06, on an earlier build. HSE06 relaxed those starts. To find two states that a downhill path joins, one charge's structure is then given the other charge and relaxed. Each method relaxed both states at those spins, and followed each along the line through the minima, with closed shells kept unpolarised. Lower electronic states were searched for at both minima's structures, and not at the other points. The points take a looser SCF tolerance than the default, which moved a test's energy by under 0.2 meV. Where the carrier leaves its orbital on the defect, the difference of the two curves is extended as a straight line. Levels have Kumagai and Oba's correction (Phys. Rev. B 89, 195205), and count from that method's own band edges. Cross-sections follow Alkauskas, Yan and Van de Walle (Phys. Rev. B 90, 075202), on each method's anharmonic curves. All take HSE06's electron–phonon coupling with the bands within 26 meV of the edge, uncorrected for the cell's charge, and a point charge's Sommerfeld factor at HSE06's harmonic mean mass. That analysis is by our own code. There is no spin–orbit coupling, dispersion term, vibrational entropy or narrowing of the gap by vibrations.", "lab_check": {"result": "This kind missed most of the marks that were set before it was compared with measurements. Only its levels passed. The figures are HSE06's, mostly for Si, Ge and GaN, and no gate oxide or silicon nitride was checked.", "levels": "Passed in HSE06 and DD-r²SCAN, and missed in the other two. 55 of 57 were found, and missed by 0.13 eV on average (10% of the gap), and by up to 0.67. DD-r²SCAN's missed by 0.13, HISS's by 0.18 and r²SCAN's by 0.28. Differences within a host missed by 0.14 eV, which is 90% of their mean size, though those over 0.2 eV had the right sign in 93% of pairs. The only three in oxides (Ga₂O₃ and ZnO) were all about 0.4 eV too shallow (34 to 71% of their depth). HSE06's gaps of GaN and AlN are 8% too narrow, and the other hybrids' 5 to 16% too wide. Oxides' gaps may be further off.", "relaxation_energies": "Missed. 20 were too large by 0.17 eV on average (53% of the measured mean), as an offset and not a factor, and the other hybrids' were larger still. In GaN about 0.07 eV of that comes from how the measured ones are defined. Changes within a host were good to 28%, and those over 0.1 eV had the right sign in 96% of pairs. Ten phonon energies were 37% too low, largely as they leave out the ions beyond the cell.", "light": "Missed. All 16 energies were too low, by 0.45 eV on average (17%; DD-r²SCAN's missed by 12% and HISS's by 11%) and by up to 1.3 in ZnO, though changes over 0.2 eV within a host all had the right sign. Ten widths in GaN were within 11% on average, but their order was unreliable.", "cross_sections": "Missed badly. 30 of 44 got a value. The 16 that release under three times their relaxation energy were off by a median factor of 10, and by up to 10⁵. The other 14 were off by a median factor of about 6,000, and by up to 10¹⁰ or more, nearly all too low, as were all 7 at attractive centres.", "barriers": "Missed. The cross-sections' own had a value for only 11, which missed by 0.02 eV on average, or as much as their size. Of the 16 classical barriers on the curves, 8 were under 0.1 eV, and the rest were 0.12 to 2.3 eV. So a high barrier or a small cross-section here doesn't show that the real capture is slow."}, "known_error": "A random sample, of 69 levels of 25 defects, was repeated in HSE06 in a cell about twice as large, at one k-point. In gaps over 2 eV the levels moved by 0.3% of the gap on average, the relaxation energies by 1.5% of their mean and the barriers by 5% of theirs. In narrower gaps those were 1.3%, 7% and 27%, the last mostly in a few cases. Cross-sections typically moved under twofold, but at worst by over 10⁵ (in Ge). By the later, fuller set of those repeats, about one in nine distances between the minima, and one in seven Huang–Rhys factors, moved by 10% or more. Searching 26 crossings in all coordinates changed their barriers by about 20% of their mean, and lowered 5 by over 0.1 eV. In a small cell, VASP's HSE06 repeated 172 sums of the two relaxation energies to 0.3% of their mean in the wider gaps, and to 0.5% in the narrower. In one more it ended in another electronic state, and was 55% higher. A barrier that rests on an extended curve is rough. Searching 61 defects again, with three times the random moves, found a lower state at 7 of their 183 stable charges (4%).", "definitions": "Q is the mass-weighted distance along the straight line from the higher charge's minimum (x = 0) to the lower's (x = 1). A charge's relaxation energy is its energy at the other's structure above its own minimum. Its phonon energy is from the cell's curvature along Q about that minimum, and its Huang–Rhys factor counts the phonons in its relaxation. A barrier on the curves is the least classical energy at which the two states meet, with the carrier at its band's edge. Tunnelling or a crossing off the line can make a real activation energy far lower, and a repulsive centre's field adds to it. Marcus's is (released − λ)²/4λ, for the mean relaxation energy λ, where the two are within twofold. A capture is inverted if it releases more than the final charge's relaxation energy. Light's energies are vertical ones, between the level and that band's edge. They're given where they lie in the gap and both charges keep the carrier on the defect, and don't show that it glows. A width is at half height, for a Gaussian. It takes one vibration along the line for all those in the cell, and so is narrower than they would give wherever soft and stiff ones both take part. A cross-section is for direct capture by many phonons alone, into one final structure, and is the coefficient over √(3kT/m), with the density-of-states mass. It leaves out capture through excited or hydrogen-like states, other vibrations, Auger capture and light, so a real one can be far larger. The carrier is taken to be in its band, though many oxides trap holes by themselves. A host's atom between the sites, with an empty site beside it, has sometimes just swung aside by about 1 Å, with its bonds whole. A small v is a vacancy.", "notes_with_values_in_HSE06_unless_they_name_another_method": ["Some of these results are doubtful; see the notes after them."], "band_gap_eV": {"HSE06": 5.3, "DD-r²SCAN": 5.59, "HISS": 6.02, "r²SCAN": 4.36}, "level_above_valence_band_eV": {"HSE06": 1.29, "DD-r²SCAN": 1.28, "HISS": 1.58, "r²SCAN": 0.7}, "distance_between_the_minima_u½Å": {"HSE06": 1.76, "DD-r²SCAN": 1.77, "HISS": 1.81, "r²SCAN": 1.73}, "longest_move_of_an_atom_Å": {"HSE06": 0.3, "DD-r²SCAN": 0.3, "HISS": 0.31, "r²SCAN": 0.29}, "states": [{"charge": 2, "net_spin_μB": 0, "structure_in_HSE06": "One O lies 0.55 Å from a 4-fold site of C, with 3 C at 1.51 Å. One S lies on a 4-fold site of C, with 3 C at 1.68 Å and 1 O at 2.18 Å. Those two atoms are 2.18 Å apart.", "relaxation_energy_eV": {"HSE06": 0.95, "DD-r²SCAN": 0.94, "HISS": 1.08, "r²SCAN": 0.82}, "phonon_energy_meV": {"HSE06": 79, "DD-r²SCAN": 78, "HISS": 83, "r²SCAN": 73}, "Huang_Rhys_factor": {"HSE06": 12.0, "DD-r²SCAN": 12.0, "HISS": 13.0, "r²SCAN": 11.0}}, {"charge": 1, "net_spin_μB": 1, "structure_in_HSE06": "One O lies 0.61 Å from a 4-fold site of C, with 2 C at 1.38 Å. One S lies on a 4-fold site of C, with 3 C at 1.68 to 1.72 Å and 1 O at 2.13 Å. Those two atoms are 2.13 Å apart.", "relaxation_energy_eV": {"HSE06": 1.47, "DD-r²SCAN": 1.55, "HISS": 1.88, "r²SCAN": 1.28}, "phonon_energy_meV": {"HSE06": 72, "DD-r²SCAN": 73, "HISS": 74, "r²SCAN": 71}, "Huang_Rhys_factor": {"HSE06": 21.0, "DD-r²SCAN": 21.0, "HISS": 25.0, "r²SCAN": 18.0}}], "electron_capture": {"reaction": "O_C–S_C(+2) + e⁻ → O_C–S_C(+1)", "centre": "attractive", "energy_released_eV": {"HSE06": 4.0, "DD-r²SCAN": 4.31, "HISS": 4.44, "r²SCAN": 3.66}, "barrier_on_the_curves_eV": {"HSE06": "not found, as too few points count", "DD-r²SCAN": "not found, as the level stops moving", "HISS": "not found, as the level stops moving", "r²SCAN": "not found, as too few points count"}, "Marcus's_barrier_eV": {"HSE06": 1.61, "DD-r²SCAN": 1.89, "HISS": 1.49, "r²SCAN": 1.62}, "emitted_light_eV": {"HSE06": 2.53, "DD-r²SCAN": 2.76, "HISS": 2.56, "r²SCAN": 2.38}, "absorbed_light_that_frees_the_carrier_eV": {"HSE06": 4.95, "DD-r²SCAN": 5.25, "HISS": 5.52}, "no_cross_section": "The curves give none."}, "hole_capture": {"reaction": "O_C–S_C(+1) + h⁺ → O_C–S_C(+2)", "centre": "repulsive", "energy_released_eV": {"HSE06": 1.29, "DD-r²SCAN": 1.28, "HISS": 1.58, "r²SCAN": 0.7}, "barrier_on_the_curves_eV": {"HISS": "not found, as the level stops moving", "r²SCAN": 0.01}, "Marcus's_barrier_eV": {"HSE06": 0.0, "DD-r²SCAN": 0.0, "HISS": 0.0, "r²SCAN": 0.03}, "emitted_light_eV": {"HSE06": 0.34, "DD-r²SCAN": 0.33, "HISS": 0.5}, "its_width_at_0_K_eV": {"HISS": 0.33}, "absorbed_light_that_frees_the_carrier_eV": {"HSE06": 2.77, "DD-r²SCAN": 2.83, "HISS": 3.46, "r²SCAN": 1.98}, "direct_multiphonon_cross_section_at_300_K_cm²": {"HSE06": 4.4e-19, "DD-r²SCAN": 4.9e-19}, "its_range_among_the_hybrids_in_decades": 0.0, "in_HSE06": {"coupling_eV_per_u½Å": 0.13, "coupling_taken_at": "O_C–S_C(+1)", "Sommerfeld_factor_at_300_K": 0.00097, "coefficient_at_300_K_cm³_per_s": 6.6e-12, "cross_section_cm²": {"150 K": 4.6e-20, "450 K": 1.5e-18}, "its_activation_energy_near_300_K_eV": 0.08}}, "agreement_between_methods": {"the_level_lies": {"in the gap's lower half": "HSE06, DD-r²SCAN, HISS and r²SCAN"}, "the_electron's_capture_is": {"inverted": "HSE06, DD-r²SCAN, HISS and r²SCAN"}, "the_hole's_capture_is": {"inverted": "HSE06, DD-r²SCAN and HISS", "not inverted": "r²SCAN"}, "range_of_λ_among_the_hybrids_as_percent_of_its_mean": 20}, "atoms_in_HSE06": {"orbital_that_takes_the_carrier": "By Löwdin's projections at x = 0.5 and one k-point, which can make like atoms differ, it has 54% on C3 (mostly p) and 15% on O1 (mostly p), and 5% on the half of the atoms that is furthest from the defect.", "bonds_and_near_distances_that_change_most_Å_from_+2_to_+1": ["C3–O1 1.510 → 2.020", "C2–O1 1.510 → 1.384", "C1–O1 1.510 → 1.384", "C3–C9 1.547 → 1.478", "C3–C8 1.547 → 1.478", "C1–C7 1.547 → 1.595"], "columns": "atom | place at x = 0, in Å from the defect's middle | move to x = 1, in Å | moments at x = 0 and 1, in μB", "nearest_atoms": ["O1 | -0.63 0.63 -0.63 | 0.13 -0.13 -0.23 | 0.00 0.10", "S1 | 0.63 -0.63 0.63 | -0.06 0.06 0.01 | 0.00 0.03", "C1 | -1.29 -0.56 -1.29 | 0.06 0.00 -0.08 | 0.00 0.01", "C2 | 0.56 1.29 -1.29 | 0.00 -0.06 -0.08 | 0.00 0.01", "C3 | -1.29 1.29 0.56 | -0.06 0.06 0.20 | 0.00 0.51", "C4 | 1.59 0.36 1.59 | -0.01 0.01 0.01 | 0.00 0.00", "C5 | 1.59 -1.59 -0.36 | -0.04 0.04 0.00 | 0.00 0.01", "C6 | -0.36 -1.59 1.59 | -0.01 0.01 0.01 | 0.00 0.00", "C7 | -2.09 -1.45 -0.30 | 0.03 0.02 -0.01 | 0.00 0.00", "C8 | -2.09 0.30 1.45 | -0.02 0.02 0.06 | 0.00 0.04", "C9 | -0.30 2.09 1.45 | -0.02 0.02 0.06 | 0.00 0.04"]}, "curves_in_HSE06": {"columns": "x | Q in u½Å | the cell's energy in eV above its own minimum, of O_C–S_C(+2) | of O_C–S_C(+1). Brackets mark a point that the curve leaves out, as one charge's electrons are changing their state there or before it, and a dash one that wasn't obtained.", "points": ["-0.72 | -1.28 | 2.676 | (3.696)", "-0.58 | -1.03 | 1.460 | (2.633)", "-0.42 | -0.75 | 0.635 | (1.963)", "-0.30 | -0.54 | 0.287 | (1.710)", "0.00 | 0.00 | 0.000 | (1.472)", "0.25 | 0.44 | 0.107 | 1.061", "0.50 | 0.88 | 0.341 | 0.497", "0.75 | 1.32 | 0.629 | 0.123", "1.00 | 1.76 | 0.951 | 0.000", "1.27 | 2.23 | 1.346 | 0.130", "1.57 | 2.77 | 1.932 | 0.589", "1.89 | 3.34 | 2.768 | 1.391", "2.23 | 3.94 | 3.968 | 2.590"]}, "host_crystal": {"primitive_cell_Å": ["0.0000 1.7799 -1.7799", "-1.7799 -1.7799 0.0000", "0.0000 1.7799 1.7799"], "supercell_matrix": [[-3, 0, 3], [-3, 0, -3], [-3, -6, -3]], "nearest_image_Å": 10.7, "means_over_directions_in_r²SCAN": {"optical_permittivity": 5.78, "static_permittivity": 5.78}, "masses_of_one_band_and_valley_in_HSE06": {"electron": {"density_of_states": 0.48, "harmonic_mean": 0.37}, "hole": {"density_of_states": 0.61, "harmonic_mean": 0.33}}}, "notes_on_the_results": {"notes_with_values_in_HSE06_unless_they_name_another_method": ["In HSE06, DD-r²SCAN, HISS and r²SCAN the carrier changes its orbital on the defect between the minima. The curves keep to one orbital, so barriers beyond that change are less sure.", "In DD-r²SCAN and HISS the level stops moving along the line before it reaches the conduction band. An excited state, which an extended curve may follow, or other motions could still take it there, so this doesn't show that electrons are captured slowly.", "In HISS the level stops moving along the line before it reaches the valence band. An excited state, which an extended curve may follow, or other motions could still take it there, so this doesn't show that holes are captured slowly."]}, "run_times": ["HSE06 relaxation and search for lower electronic states in our DFT code, 3 runs (216 atoms): 26 to 39 s each on one H100.", "HSE06 in our DFT code: both charges' relaxations, the points of both curves, and the searches for lower electronic states (216 atoms): 263 s on one H100.", "HSE06 relaxation of the perfect supercell, and band edges in the primitive cell, in our DFT code (216 atoms): 13 s on one H100.", "HSE06 electron–phonon couplings with the band edges in our DFT code (216 atoms): 152 s on one H100.", "DD-r²SCAN in our DFT code: both charges' relaxations, the points of both curves, and the searches for lower electronic states (216 atoms): 300 s on one H100.", "DD-r²SCAN relaxation of the perfect supercell, and band edges in the primitive cell, in our DFT code (216 atoms): 15 s on one H100.", "HISS in our DFT code: both charges' relaxations, the points of both curves, and the searches for lower electronic states (216 atoms): 299 s on one H100.", "HISS relaxation of the perfect supercell, and band edges in the primitive cell, in our DFT code (216 atoms): 24 s on one H100.", "r²SCAN in our DFT code: both charges' relaxations, the points of both curves, and the searches for lower electronic states (216 atoms): 1,274 s on 32 vCPUs (AMD EPYC 9755).", "r²SCAN relaxation of the perfect supercell, and band edges in the primitive cell, in our DFT code (216 atoms): 38 s on 32 vCPUs (Intel Xeon)."]}